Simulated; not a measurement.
{"formula": "PbBeSiO4", "space_group": "Cm", "property": "refractive index and optical absorption", "method": {"name": "r²SCAN with spin–orbit coupling, by independent particles, with the shift that would give HSE06's gap without the coupling, and without excitons, local fields or phonons", "program": "dft", "known_error": "In our tests it missed 15 measured gaps of compounds of Tl, Pb or Bi by 0.4 eV on average, mostly too low, and eight refractive indices were 4% too high."}, "notes": ["Each transition is smeared by 0.1 eV, which limits how well an onset is placed.", "The remaining notes are on the crystal's structure and ground state.", "The gap in r²SCAN is typically 20 to 30% too narrow, by our tests.", "With spin–orbit coupling a gap in r²SCAN is usually too narrow, so it needn't be nearer the real one than the gap without."], "caution": "The crystal's structure or ground state is in some doubt; see the notes after the results.", "values": {"refractive_index_at_long_wavelengths": 1.9, "electronic_permittivity": 3.61, "refractive_index_at_589_nm": 1.94, "refractive_index_at_589_nm_by_polarisation": {"at 4° from a": 1.92, "nearly perpendicular to the ab plane": 1.95, "along b": 1.96}, "birefringence_at_long_wavelengths": 0.038, "birefringence_at_589_nm": 0.047, "abbe_number": 29, "onset_of_direct_absorption_at_1_per_μm_eV": 4.95, "onset_above_band_gap_eV": 0.07, "onset_of_direct_absorption_at_10_per_μm_eV": 5.06, "direct_absorption_at_589_nm_per_μm": 0, "efficiency_of_an_ideal_solar_cell_0.5_μm_thick_by_direct_absorption_percent": 0.0}, "structure": {"cell": {"a": 8.51, "b": 5.195, "c": 4.833, "beta": 123.51}, "sites": [["Pb", "2a", 0, 0, 0], ["Be", "2a", 0.2539, 0, 0.73], ["Si", "2a", 0.501, 0, 0.4768], ["O", "2a", 0.3035, 0, 0.1064], ["O", "2a", 0.4515, 0, 0.7567], ["O", "4b", 0.1215, 0.2442, 0.5128]], "relaxed_in": "r²SCAN", "starting_structure": "a calculated one, made by putting other elements into a structure from the Materials Project or the Crystallography Open Database and relaxing it with the learned potential PET-OMat"}, "ground_state": {"method": "r²SCAN", "program": "dft", "energy_above_hull_meV_per_atom": 15, "magnetic_order": "none"}, "notes_on_the_results": {"notes": ["Every transition is moved up by 0.74 eV, which without the coupling would make the least direct gap 5.51 eV, as in HSE06. The coupling narrows r²SCAN's least direct gap by 0.57 eV, to 4.21 eV, which the shift makes 4.95 eV. It narrows r²SCAN's band gap by 0.42 eV, and the same change turns the 5.29 eV in HSE06 into 4.87 eV.", "The polarisations' onsets lie close together: their spread, from where one reaches 1 per μm to where all do, is 0.05 eV.", "Up to 12 eV, the mean ε₂, smoothed by 0.1 eV, has peaks of 3.5 at 5.7 eV and 4.3 at 7.8 eV.", "Without the coupling, by the same functional and shift, absorption would reach 1 per μm at 5.51 eV, which is 0.22 eV above its band gap of 5.29 eV; the spread between polarisations would be 0.28 eV; the index at 589 nm would be 1.91; the Abbe number would be 34.6; a film's efficiency would be 0.0%.", "The remaining notes are on the crystal's structure and ground state.", "The crystal lies 15 meV per atom above another structure of this formula, one from our own calculations in space group Cc."]}, "run_times": {"this_property": ["r²SCAN single point (7 atoms, 105 k-points): 8 s on 4 vCPUs (Intel Xeon).", "HSE06 single point with band energies (7 atoms, 60 k-points, bands at 5 k-points): 5 s on 16 vCPUs (AMD EPYC).", "r²SCAN+SOC single point with band energies (7 atoms, 105 k-points, with a search for the band edges over many further k-points): 6 s on 16 vCPUs (AMD EPYC).", "r²SCAN+SOC single point with independent-particle optics (7 atoms, 189 k-points, 12,096-point k-mesh for the optics, 86 bands): 10 min on 16 vCPUs (Intel Xeon).", "r²SCAN single point with independent-particle optics (7 atoms, 189 k-points, 12,096-point k-mesh for the optics, 43 bands): 96 s on 16 vCPUs (Intel Xeon).", "r²SCAN single point with independent-particle optics (7 atoms, 192 k-points, 43 bands, k·p interpolation between the k-points): 32 s on 4 vCPUs (Intel Xeon).", "Together these used 3.2 vCPU-hours."]}}